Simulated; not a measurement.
{"formula": "La2CuTi3O10", "space_group": "I-4m2", "property": "band gap", "method": {"name": "HSE06, without phonons or spin–orbit coupling", "program": "dft", "known_error": "In our tests on nine magnetic oxides of copper, HSE06's gap was always wider than the measured one, by 1.4 eV on average."}, "notes": ["Whether the gap is direct is judged in the zone of the magnetic cell, which is twice as large as the crystal's primitive cell and folds its bands.", "Excitations within a partly filled d shell can absorb light far below this gap.", "The remaining notes are on the crystal's structure and ground state.", "r²SCAN can choose the wrong magnetic order, or give one to a crystal that really has none."], "structure": {"cell": {"a": 3.831, "c": 26.096}, "sites": [["La", "4e", 0, 0, 0.4173], ["Cu", "2c", 0, 0.5, 0.25], ["Ti", "2a", 0, 0, 0], ["Ti", "4e", 0, 0, 0.1621], ["O", "4e", 0, 0, 0.0741], ["O", "4e", 0, 0, 0.2307], ["O", "4f", 0, 0.5, 0.0007], ["O", "4f", 0, 0.5, 0.1474], ["O", "4f", 0, 0.5, 0.6443]], "relaxed_in": "r²SCAN", "starting_structure": "a calculated one from the Materials Project"}, "values": {"band_gap_eV": 3.55, "gap_type": "indirect", "least_direct_gap_eV": 3.61, "sizes_of_the_largest_moments_within_atomic_spheres_μB": {"Cu": 0.75}}, "ground_state": {"method": "r²SCAN", "program": "dft", "energy_above_hull_meV_per_atom": 60, "band_gap_eV": 1.13, "magnetic_order": "antiferromagnetic"}, "run_times": {"this_property": ["HSE06 single point with band energies (32 atoms, 20 k-points, bands at 5 k-points, spin-polarised): 3.8 min on 16 vCPUs (Intel Xeon)."]}}